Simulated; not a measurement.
{"formula": "InSb", "space_group": "F-43m", "property": "Raman spectrum", "method": {"name": "harmonic modes at Γ, from force constants by displacements in r²SCAN+rVV10, and Born charges and Raman tensors by perturbation theory in r²SCAN, with Placzek's formula for a powder's areas at 532 nm and 300 K, off resonance", "program": "The DFT code, with our own scripts for the modes, their symmetries and their areas", "known_error": "In our tests on 40 insulators, half of 110 measured Raman lines were met within 1.4%, and nine in ten within 7%."}, "notes": ["The values leave out spin–orbit coupling.", "The remaining notes are on the crystal's structure and ground state.", "With spin–orbit coupling a gap in r²SCAN+rVV10 is usually too narrow, so it needn't be nearer the real one than the gap without."], "caution": "Some of these results are doubtful; see the notes after them.", "values": {"lines_allowed_by_symmetry": 1, "strongest_line_cm-1": 178, "strongest_line_percent_of_area": null, "strongest_line_efficiency_1e-9_per_cm_per_sr": null, "total_efficiency_1e-9_per_cm_per_sr": null, "lines": [{"frequency_cm-1": 178, "symmetry": "T2", "area_percent_of_strongest": null, "kinetic_energy_and_motion": "In 51%, Sb 49%"}], "optical_modes_by_where_symmetry_allows_them": {"Raman and infrared": "T2"}, "mean_electronic_permittivity": null}, "structure": {"cell": {"a": 6.522}, "sites": [["In", "4a", 0, 0, 0], ["Sb", "4c", 0.25, 0.25, 0.25]], "relaxed_in": "r²SCAN+rVV10", "starting_structure": "a measured one from the Crystallography Open Database"}, "measured": ["The measured highest Raman-active phonon that isn't an LO mode is 180 cm⁻¹, at room temperature, by Raman scattering (Liu et al., arXiv:1704.04770, 2017).", "A measured frequency includes anharmonicity, which a harmonic one leaves out, and a mode that the measurement doesn't see can lie higher."], "ground_state": {"method": "r²SCAN+rVV10", "program": "dft", "energy_above_hull_meV_per_atom": 0, "magnetic_order": "none"}, "notes_on_the_results": {"notes": ["In r²SCAN+rVV10 the crystal has almost no gap, so any laser would be in resonance.", "In r²SCAN+rVV10 the least direct gap is only 0.11 eV, which is too small for us to rely on the response to a field.", "In r²SCAN+rVV10 the least direct gap is only 0.11 eV, which is too small for us to rely on a response of third order. So the lines' areas, the permittivity and any longitudinal frequency are unsettled, and nothing that rests on them counts as a value.", "This crystal's measured lines, matched by symmetry and order, are from Liu et al. (arXiv:1704.04770; at 300 K).", "By the unsettled areas, the line of largest area, at 178 cm⁻¹ and of symmetry T2, has an efficiency of 456199 × 10⁻⁹ per cm and steradian.", "With a least direct gap of only 0.11 eV in r²SCAN+rVV10, the Raman strengths are rough, and in our test a gap of 1.2 eV gave ZnO the wrong strongest line. They grow fast as a gap narrows, so any error in the gap shows in them, and a laser of 2.33 eV that is near the real gap, or above it, gives other strengths, by resonance.", "Polar modes are given at their transverse frequencies, with only the Raman area that is scattered near those. Their longitudinal and oblique waves scatter at other frequencies, up to 188 cm⁻¹, and are left out of the lines, the total and the shares.", "A separate calculation of its harmonic spectrum, by frozen waves, found no imaginary mode at its own wavevectors.", "The remaining notes are on the crystal's structure and ground state.", "In r²SCAN+rVV10, a gap as narrow as this crystal's is often half the real one, or less."]}, "run_times": {"this_property": ["r²SCAN+rVV10 finite-difference Γ-point phonons with their ground state (2 atoms, 8×8×8 k-mesh): 21 s on 4 vCPUs (Intel Xeon).", "r²SCAN DFPT permittivity and Born charges with their ground state (2 atoms, 8×8×8 k-mesh, 10×10×10 k-mesh for the field's response in a reduced basis): 43 s on 4 vCPUs (Intel Xeon).", "r²SCAN DFPT Raman tensors and χ⁽²⁾ with their ground state (2 atoms, 5×5×5 k-mesh, 10×10×10 k-mesh for the field's response in a reduced basis): 1.8 min on 16 vCPUs (Intel Xeon).", "Together these used 33 vCPU-minutes."]}}